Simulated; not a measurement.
{"formula": "MgSb4Se7", "space_group": "C2/m", "property": "electric field gradients and quadrupole couplings", "method": {"name": "r²SCAN+rVV10", "program": "dft", "known_error": "In our tests on 74 crystals, 83 quadrupole couplings of various elements lay typically 10% from the measured ones, and within 25% four times in five, though small ones can be far off."}, "notes": ["The gradients are for atoms at rest. Vzz is the tensor's principal value of largest size. A coupling is the size of eQVzz/h, for the isotope's tabulated quadrupole moment Q (Stone, IAEA, INDC(NDS)-0833, 2021). A site's number counts its element's sites in the structure's order.", "Spin–orbit coupling is left out, which can move the gradients at and beside Sb. In our tests it moved some heavy elements' by next to nothing, and Bi's in Bi₂Se₃ by over half.", "The remaining notes are on the crystal's structure and ground state.", "Without spin–orbit coupling, a narrow gap in r²SCAN+rVV10 of a compound of Sb, Te, Hg or Tl can be too wide as well as too narrow.", "With spin–orbit coupling a gap in r²SCAN+rVV10 is usually too narrow, so it needn't be nearer the real one than the gap without."], "caution": "Some of these results are doubtful; see the notes after them.", "structure": {"cell": {"a": 13.326, "b": 4.019, "c": 12.478, "beta": 105.13}, "sites": [["Mg", "2a", 0, 0, 0], ["Sb", "4i", 0.1251, 0, 0.4384], ["Sb", "4i", 0.3304, 0, 0.155], ["Se", "2d", 0, 0.5, 0.5], ["Se", "4i", 0.0262, 0, 0.7974], ["Se", "4i", 0.2599, 0, 0.6401], ["Se", "4i", 0.3503, 0, 0.9516]], "relaxed_in": "r²SCAN+rVV10", "starting_structure": "a calculated one, made by putting other elements into a structure from the Materials Project or the Crystallography Open Database and relaxing it with the learned potential PET-OMat"}, "values": {"sites": {"Mg": {"Vzz_1e21_V_per_m2": -1.15, "asymmetry": 0.07, "isotope": "25Mg", "quadrupole_coupling_size_MHz": 5.55, "highest_NQR_line_MHz": 1.66}, "Sb1": {"Vzz_1e21_V_per_m2": -1.49, "asymmetry": 0.99, "isotope": "121Sb", "quadrupole_coupling_size_MHz": 19.6, "highest_NQR_line_MHz": 5.19}, "Sb2": {"Vzz_1e21_V_per_m2": -18.6, "asymmetry": 0.08, "Vzz_axis": "at 26° to its shortest bond (to Se)", "isotope": "121Sb", "quadrupole_coupling_size_MHz": 244, "highest_NQR_line_MHz": 73.1}, "Se1": {"Vzz_1e21_V_per_m2": -32.5, "asymmetry": 0.06}, "Se2": {"Vzz_1e21_V_per_m2": -23.2, "asymmetry": 0.21}, "Se3": {"Vzz_1e21_V_per_m2": 8.04, "asymmetry": 0.13}, "Se4": {"Vzz_1e21_V_per_m2": 23.9, "asymmetry": 0.29}}}, "ground_state": {"method": "r²SCAN+rVV10", "program": "dft", "energy_above_hull_meV_per_atom": 13, "magnetic_order": "none"}, "notes_on_the_results": {"notes": ["By Löwdin's projections, Sb1's p orbital along the axis of Vzz holds 0.82 electrons, and the two across it 0.81 each on average; Sb2's p orbital along the axis of Vzz holds 0.92 electrons, and the two across it 0.77 each on average. These counts move charge from anions to cations, so they compare only between sites with like neighbours, and to about 0.03 electron. In our tests an imbalance of under 0.2 electron followed the gradient poorly.", "Where the asymmetry is near 1, Vzz's sign and axis say little."]}, "run_times": {"this_property": ["r²SCAN+rVV10 single point with electric field gradients (12 atoms, 120 k-points): 11 s on 16 vCPUs (AMD EPYC).", "r²SCAN+rVV10 single point (12 atoms, 120 k-points): 16 s on 16 vCPUs (AMD EPYC).", "Together these used 7.2 vCPU-minutes."]}}